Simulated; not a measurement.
{"material": "amorphous Ta₀.₈Sc₀.₂O₂.₃ on GaN", "family": "amorphous insulators on GaN and silicon carbide", "design": {"channel": "GaN", "host": "Ta", "guest": "Sc", "share": 0.2, "nitrogen": 0}, "what": "one periodic stack of amorphous Ta₀.₈Sc₀.₂O₂.₃ and GaN(0001), with two interfaces", "formula": "Ga120Sc6Ta24H18N120O78", "method": "Quenched from the melt with the learned potential PET-MAD, and partly relaxed in r²SCAN with the channel's inner planes held. The barriers use this stack's line-up, HSE06 edges for the channel, and dielectric-dependent PBE0 edges for the vibrating glass. The channel is two mirrored halves, whose backs are capped with hydrogen and face each other across a gap.", "check_against_measurements": {"summary": "Barriers for holes were compared with 18 photoemission values from three groups, mostly of simple oxides on GaN. A change of insulator within one group's values was 0.63 eV off, against 1.03 eV for predicting no change, but among the metal oxides alone it was hardly better than predicting no change. Barriers for electrons failed the same check (1.6 eV off, no better than no change), and oxynitrides, the interface's own dipole and the other properties are unchecked.", "properties": {"barrier for holes": {"bar": "missed, with an error in a change of 0.63 eV, where 0.5 was allowed and predicting no change gives 1.03", "least_change_taken_as_resolved": "0.65 eV"}}, "failed": {"barrier for electrons": "an error in a change of 1.63 eV, against a bar of 0.50 and 1.60 for predicting no change"}}, "known_limit": "Against 12 measured cases on GaN and SiC, ten of this method's conduction edges were within about 0.8 eV, as often high as low. MgO's was about 3 eV too low, and that of an oxide of Al and Ti 1.5 eV too high. So a change in the barrier for electrons between insulators was no better than predicting none.", "caveats": ["By our own rule, a cell is partly crystallised if its cations' strongest Bragg peak is over half a perfect crystal's. Glassy ones have 0.15 to 0.4 of it, and some lie between.", "The hybrid's gaps of these glasses can miss those of real films by about 2 eV either way. Silica's is 9.9 eV against a measured 8.9 (Afanas'ev and Stesmans, 2000), and MgO's barriers on GaN are 2.3 eV for holes and 0.1 for electrons, against a measured 1.2 and 2.8 (Supardan and colleagues, 2019)."], "against_photoemission": "This very pair wasn't compared. In the check's Ta₂O₅ on GaN, the insulator's conduction edge over the channel's valence edge is 0.78 eV above one group's measured value, and the barrier for holes is 0.44 eV above one group's measured value. This design may miss by another amount.", "quench_ps": 13.8, "partly_crystallised": false, "strongest_bragg_peak_of_the_cations": 0.307, "barriers_ev": {"electrons": 1.367, "holes": 1.194}, "r2scan_gap_at_one_k_point_ev": 2.321, "largest_force_left_ev_angstrom": 0.13, "structure_from_learned_potential": {"lattice_angstrom": [[9.567, 5.524, 0.0], [-9.567, 5.524, 0.0], [0.0, 0.0, 46.44]], "sites_fractional": [["Ga", 0.9984, 0.5021, 0.6021], ["Ga", 0.1635, 0.8353, 0.605], ["Ga", 0.0019, 0.0047, 0.6054], ["Ga", 0.1634, 0.3341, 0.6036], ["Ga", 0.3326, 0.668, 0.6044], ["Ga", 0.333, 0.172, 0.6038], ["Ga", 0.5026, 0.5038, 0.6026], ["Ga", 0.6632, 0.8347, 0.6036], ["Ga", 0.4968, 0.998, 0.6054], ["Ga", 0.6659, 0.3345, 0.6025], ["Ga", 0.8346, 0.6728, 0.6037], ["Ga", 0.8323, 0.1681, 0.6046], ["N", 0.1667, 0.6704, 0.5907], ["N", 0.3319, 0.0031, 0.5917], ["N", 0.1659, 0.1693, 0.5901], ["N", 0.3321, 0.5001, 0.5909], ["N", 0.4981, 0.8342, 0.5897], ["N", 0.499, 0.3351, 0.5892], ["N", 0.6676, 0.671, 0.5895], ["N", 0.8331, 0.0009, 0.5914], ["N", 0.6639, 0.165, 0.5909], ["N", 0.8317, 0.5042, 0.5902], ["N", 0.0, 0.8384, 0.5899], ["N", 0.9985, 0.3344, 0.5892], ["Ga", 0.1672, 0.6678, 0.5485], ["Ga", 0.3333, 0.0003, 0.549], ["Ga", 0.1663, 0.1667, 0.5483], ["Ga", 0.333, 0.5, 0.5485], ["Ga", 0.4999, 0.8336, 0.5482], ["Ga", 0.4995, 0.3333, 0.5478], ["Ga", 0.6672, 0.6675, 0.548], ["Ga", 0.8337, 0.0, 0.5489], ["Ga", 0.6662, 0.1656, 0.5486], ["Ga", 0.833, 0.5009, 0.5481], ["Ga", 0.0003, 0.8344, 0.5484], ["Ga", 0.9997, 0.3329, 0.5479], ["N", 0.0, 0.5, 0.5345], ["N", 0.1667, 0.8333, 0.5345], ["N", 0.0, 0.0, 0.5345], ["N", 0.1667, 0.3333, 0.5345], ["N", 0.3333, 0.6667, 0.5345], ["N", 0.3333, 0.1667, 0.5345], ["N", 0.5, 0.5, 0.5345], ["N", 0.6667, 0.8333, 0.5345], ["N", 0.5, 0.0, 0.5345], ["N", 0.6667, 0.3333, 0.5345], ["N", 0.8333, 0.6667, 0.5345], ["N", 0.8333, 0.1667, 0.5345], ["Ga", 0.0, 0.5, 0.4923], ["Ga", 0.1667, 0.8333, 0.4923], ["Ga", 0.0, 0.0, 0.4923], ["Ga", 0.1667, 0.3333, 0.4923], ["Ga", 0.3333, 0.6667, 0.4923], ["Ga", 0.3333, 0.1667, 0.4923], ["Ga", 0.5, 0.5, 0.4923], ["Ga", 0.6667, 0.8333, 0.4923], ["Ga", 0.5, 0.0, 0.4923], ["Ga", 0.6667, 0.3333, 0.4923], ["Ga", 0.8333, 0.6667, 0.4923], ["Ga", 0.8333, 0.1667, 0.4923], ["N", 0.1667, 0.6667, 0.4785], ["N", 0.3333, 1.0, 0.4785], ["N", 0.1667, 0.1667, 0.4785], ["N", 0.3333, 0.5, 0.4785], ["N", 0.5, 0.8333, 0.4785], ["N", 0.5, 0.3333, 0.4785], ["N", 0.6667, 0.6667, 0.4785], ["N", 0.8333, 1.0, 0.4785], ["N", 0.6667, 0.1667, 0.4785], ["N", 0.8333, 0.5, 0.4785], ["N", 0.0, 0.8333, 0.4785], ["N", 1.0, 0.3333, 0.4785], ["Ga", 0.1667, 0.6667, 0.4364], ["Ga", 0.3333, 1.0, 0.4364], ["Ga", 0.1667, 0.1667, 0.4364], ["Ga", 0.3333, 0.5, 0.4364], ["Ga", 0.5, 0.8333, 0.4364], ["Ga", 0.5, 0.3333, 0.4364], ["Ga", 0.6667, 0.6667, 0.4364], ["Ga", 0.8333, 1.0, 0.4364], ["Ga", 0.6667, 0.1667, 0.4364], ["Ga", 0.8333, 0.5, 0.4364], ["Ga", 0.0, 0.8333, 0.4364], ["Ga", 1.0, 0.3333, 0.4364], ["N", 0.0, 0.5, 0.4226], ["N", 0.1667, 0.8333, 0.4226], ["N", 0.0, 0.0, 0.4226], ["N", 0.1667, 0.3333, 0.4226], ["N", 0.3333, 0.6667, 0.4226], ["N", 0.3333, 0.1667, 0.4226], ["N", 0.5, 0.5, 0.4226], ["N", 0.6667, 0.8333, 0.4226], ["N", 0.5, 0.0, 0.4226], ["N", 0.6667, 0.3333, 0.4226], ["N", 0.8333, 0.6667, 0.4226], ["N", 0.8333, 0.1667, 0.4226], ["Ga", 0.0, 0.5, 0.3805], ["Ga", 0.1667, 0.8333, 0.3805], ["Ga", 0.0, 0.0, 0.3805], ["Ga", 0.1667, 0.3333, 0.3805], ["Ga", 0.3333, 0.6667, 0.3805], ["Ga", 0.3333, 0.1667, 0.3805], ["Ga", 0.5, 0.5, 0.3805], ["Ga", 0.6667, 0.8333, 0.3805], ["Ga", 0.5, 0.0, 0.3805], ["Ga", 0.6667, 0.3333, 0.3805], ["Ga", 0.8333, 0.6667, 0.3805], ["Ga", 0.8333, 0.1667, 0.3805], ["N", 0.1667, 0.6667, 0.3667], ["N", 0.3333, 1.0, 0.3667], ["N", 0.1667, 0.1667, 0.3667], ["N", 0.3333, 0.5, 0.3667], ["N", 0.5, 0.8333, 0.3667], ["N", 0.5, 0.3333, 0.3667], ["N", 0.6667, 0.6667, 0.3667], ["N", 0.8333, 1.0, 0.3667], ["N", 0.6667, 0.1667, 0.3667], ["N", 0.8333, 0.5, 0.3667], ["N", 0.0, 0.8333, 0.3667], ["N", 1.0, 0.3333, 0.3667], ["H", 0.3333, 1.0, 0.3447], ["H", 0.1667, 0.1667, 0.3447], ["H", 0.3333, 0.5, 0.3447], ["H", 0.5, 0.8333, 0.3447], ["H", 0.6667, 0.6667, 0.3447], ["H", 0.6667, 0.1667, 0.3447], ["H", 0.8333, 0.5, 0.3447], ["H", 0.0, 0.8333, 0.3447], ["H", 1.0, 0.3333, 0.3447], ["Ga", 0.0011, 0.4972, 0.0002], ["Ga", 0.1632, 0.8288, 0.9981], ["Ga", 0.9985, 0.9944, 0.0041], ["Ga", 0.1591, 0.322, 0.9966], ["Ga", 0.3313, 0.6675, 0.9994], ["Ga", 0.332, 0.1662, 0.999], ["Ga", 0.5018, 0.4953, 0.0002], ["Ga", 0.6646, 0.8302, 0.0027], ["Ga", 0.4996, 0.0, 0.0005], ["Ga", 0.6682, 0.3316, 0.0018], ["Ga", 0.8335, 0.664, 0.0014], ["Ga", 0.8304, 0.1622, 0.0008], ["N", 0.1661, 0.6656, 0.0138], ["N", 0.3299, 0.9972, 0.012], ["N", 0.1663, 0.1644, 0.0142], ["N", 0.3296, 0.4949, 0.0103], ["N", 0.4972, 0.8321, 0.0147], ["N", 0.4989, 0.3281, 0.0145], ["N", 0.6657, 0.6637, 0.0144], ["N", 0.8306, 0.9972, 0.0152], ["N", 0.666, 0.1639, 0.0144], ["N", 0.8359, 0.4977, 0.0147], ["N", 0.0003, 0.8281, 0.0146], ["N", 0.9992, 0.3291, 0.013], ["Ga", 0.1668, 0.667, 0.0556], ["Ga", 0.3324, 0.9995, 0.055], ["Ga", 0.1677, 0.1677, 0.056], ["Ga", 0.3323, 0.499, 0.0545], ["Ga", 0.4992, 0.8332, 0.0562], ["Ga", 0.4996, 0.3322, 0.0561], ["Ga", 0.6667, 0.6661, 0.0563], ["Ga", 0.8327, 1.0, 0.0568], ["Ga", 0.6667, 0.1662, 0.0563], ["Ga", 0.8342, 0.4997, 0.0563], ["Ga", 0.0006, 0.832, 0.0564], ["Ga", 0.0006, 0.333, 0.0554], ["N", 0.0, 0.5, 0.0697], ["N", 0.1667, 0.8333, 0.0697], ["N", 0.0, 0.0, 0.0697], ["N", 0.1667, 0.3333, 0.0697], ["N", 0.3333, 0.6667, 0.0697], ["N", 0.3333, 0.1667, 0.0697], ["N", 0.5, 0.5, 0.0697], ["N", 0.6667, 0.8333, 0.0697], ["N", 0.5, 0.0, 0.0697], ["N", 0.6667, 0.3333, 0.0697], ["N", 0.8333, 0.6667, 0.0697], ["N", 0.8333, 0.1667, 0.0697], ["Ga", 0.0, 0.5, 0.1118], ["Ga", 0.1667, 0.8333, 0.1118], ["Ga", 0.0, 0.0, 0.1118], ["Ga", 0.1667, 0.3333, 0.1118], ["Ga", 0.3333, 0.6667, 0.1118], ["Ga", 0.3333, 0.1667, 0.1118], ["Ga", 0.5, 0.5, 0.1118], ["Ga", 0.6667, 0.8333, 0.1118], ["Ga", 0.5, 0.0, 0.1118], ["Ga", 0.6667, 0.3333, 0.1118], ["Ga", 0.8333, 0.6667, 0.1118], ["Ga", 0.8333, 0.1667, 0.1118], ["N", 0.1667, 0.6667, 0.1256], ["N", 0.3333, 1.0, 0.1256], ["N", 0.1667, 0.1667, 0.1256], ["N", 0.3333, 0.5, 0.1256], ["N", 0.5, 0.8333, 0.1256], ["N", 0.5, 0.3333, 0.1256], ["N", 0.6667, 0.6667, 0.1256], ["N", 0.8333, 1.0, 0.1256], ["N", 0.6667, 0.1667, 0.1256], ["N", 0.8333, 0.5, 0.1256], ["N", 0.0, 0.8333, 0.1256], ["N", 1.0, 0.3333, 0.1256], ["Ga", 0.1667, 0.6667, 0.1678], ["Ga", 0.3333, 1.0, 0.1678], ["Ga", 0.1667, 0.1667, 0.1678], ["Ga", 0.3333, 0.5, 0.1678], ["Ga", 0.5, 0.8333, 0.1678], ["Ga", 0.5, 0.3333, 0.1678], ["Ga", 0.6667, 0.6667, 0.1678], ["Ga", 0.8333, 1.0, 0.1678], ["Ga", 0.6667, 0.1667, 0.1678], ["Ga", 0.8333, 0.5, 0.1678], ["Ga", 0.0, 0.8333, 0.1678], ["Ga", 1.0, 0.3333, 0.1678], ["N", 0.0, 0.5, 0.1816], ["N", 0.1667, 0.8333, 0.1816], ["N", 0.0, 0.0, 0.1816], ["N", 0.1667, 0.3333, 0.1816], ["N", 0.3333, 0.6667, 0.1816], ["N", 0.3333, 0.1667, 0.1816], ["N", 0.5, 0.5, 0.1816], ["N", 0.6667, 0.8333, 0.1816], ["N", 0.5, 0.0, 0.1816], ["N", 0.6667, 0.3333, 0.1816], ["N", 0.8333, 0.6667, 0.1816], ["N", 0.8333, 0.1667, 0.1816], ["Ga", 0.0, 0.5, 0.2237], ["Ga", 0.1667, 0.8333, 0.2237], ["Ga", 0.0, 0.0, 0.2237], ["Ga", 0.1667, 0.3333, 0.2237], ["Ga", 0.3333, 0.6667, 0.2237], ["Ga", 0.3333, 0.1667, 0.2237], ["Ga", 0.5, 0.5, 0.2237], ["Ga", 0.6667, 0.8333, 0.2237], ["Ga", 0.5, 0.0, 0.2237], ["Ga", 0.6667, 0.3333, 0.2237], ["Ga", 0.8333, 0.6667, 0.2237], ["Ga", 0.8333, 0.1667, 0.2237], ["N", 0.1667, 0.6667, 0.2375], ["N", 0.3333, 1.0, 0.2375], ["N", 0.1667, 0.1667, 0.2375], ["N", 0.3333, 0.5, 0.2375], ["N", 0.5, 0.8333, 0.2375], ["N", 0.5, 0.3333, 0.2375], ["N", 0.6667, 0.6667, 0.2375], ["N", 0.8333, 1.0, 0.2375], ["N", 0.6667, 0.1667, 0.2375], ["N", 0.8333, 0.5, 0.2375], ["N", 0.0, 0.8333, 0.2375], ["N", 1.0, 0.3333, 0.2375], ["H", 0.3333, 1.0, 0.2594], ["H", 0.1667, 0.1667, 0.2594], ["H", 0.3333, 0.5, 0.2594], ["H", 0.5, 0.8333, 0.2594], ["H", 0.6667, 0.6667, 0.2594], ["H", 0.6667, 0.1667, 0.2594], ["H", 0.8333, 0.5, 0.2594], ["H", 0.0, 0.8333, 0.2594], ["H", 1.0, 0.3333, 0.2594], ["O", 0.5403, 0.4752, 0.9624], ["O", 0.6402, 0.3284, 0.6415], ["O", 0.634, 0.8195, 0.9632], ["O", 0.8084, 0.9427, 0.9182], ["O", 0.2907, 0.4429, 0.7367], ["O", 0.1589, 0.5975, 0.7426], ["O", 0.3435, 0.7187, 0.9603], ["Ta", 0.1903, 0.6182, 0.8558], ["Sc", 0.0319, 0.3508, 0.7996], ["O", 0.64, 0.814, 0.6437], ["Ta", 0.0088, 0.0299, 0.859], ["O", 0.2709, 0.8119, 0.8482], ["Ta", 0.2951, 0.9965, 0.8417], ["O", 0.9668, 0.9693, 0.9652], ["O", 0.8636, 0.8491, 0.8701], ["O", 0.8629, 0.0758, 0.868], ["O", 0.624, 0.514, 0.6902], ["O", 0.3393, 0.2174, 0.6435], ["O", 0.5314, 0.2207, 0.6927], ["O", 0.0359, 0.0264, 0.6453], ["O", 0.0655, 0.7792, 0.7605], ["Ta", 0.6786, 0.6941, 0.6673], ["O", 0.6064, 0.9796, 0.6932], ["Ta", 0.2918, 0.3439, 0.8395], ["O", 0.333, 0.4375, 0.9177], ["O", 0.8576, 0.29, 0.9089], ["O", 0.1324, 0.5433, 0.8198], ["O", 0.6139, 0.7222, 0.8665], ["Ta", 0.45, 0.8153, 0.6696], ["O", 0.0692, 0.2461, 0.6971], ["Ta", 0.1192, 0.4143, 0.7275], ["O", 0.4835, 0.7369, 0.9075], ["O", 0.3494, 0.2109, 0.8351], ["O", 0.8263, 0.145, 0.9602], ["O", 0.0077, 0.0034, 0.8203], ["O", 0.8338, 0.816, 0.6892], ["O", 0.6498, 0.1513, 0.7422], ["Ta", 0.6878, 0.4917, 0.9404], ["O", 0.8405, 0.2938, 0.6942], ["Ta", 0.9855, 0.3449, 0.6642], ["Ta", 0.6682, 0.1194, 0.8323], ["O", 0.1375, 0.3171, 0.6441], ["O", 0.4739, 0.9587, 0.6441], ["O", 0.1353, 0.239, 0.8607], ["O", 0.5394, 0.0799, 0.8031], ["O", 0.6151, 0.9468, 0.8491], ["O", 0.7303, 0.496, 0.8644], ["O", 0.8416, 0.202, 0.8141], ["O", 0.3427, 0.672, 0.6435], ["O", 0.8408, 0.7117, 0.6432], ["O", 0.3053, 0.5359, 0.862], ["Ta", 0.8319, 0.4144, 0.8856], ["O", 0.6145, 0.9956, 0.9098], ["O", 0.1591, 0.9846, 0.8667], ["O", 0.2173, 0.3566, 0.8053], ["Ta", 0.946, 0.0849, 0.9409], ["O", 0.0013, 0.5075, 0.8663], ["Sc", 0.4693, 0.5207, 0.7157], ["Ta", 0.0744, 0.6488, 0.9346], ["O", 0.4758, 0.0928, 0.8573], ["O", 0.3388, 0.9121, 0.7471], ["O", 0.1841, 0.6663, 0.9031], ["O", 0.5247, 0.0128, 0.9601], ["O", 0.3725, 0.2254, 0.8994], ["O", 0.6916, 0.3361, 0.9622], ["O", 0.0536, 0.7618, 0.7008], ["Ta", 0.0172, 0.8554, 0.6709], ["O", 0.1393, 0.8063, 0.9581], ["O", 0.5888, 0.8557, 0.7725], ["O", 0.6192, 0.5664, 0.9105], ["O", 0.599, 0.6087, 0.7483], ["O", 0.5211, 0.6887, 0.6903], ["Ta", 0.5111, 0.8465, 0.942], ["O", 0.6462, 0.6627, 0.81], ["O", 0.143, 0.0306, 0.6914], ["O", 0.9861, 0.4793, 0.6411], ["Sc", 0.5299, 0.2955, 0.87], ["O", 0.8494, 0.1844, 0.6436], ["Ta", 0.1744, 0.194, 0.6722], ["O", 0.3503, 0.3333, 0.6894], ["Ta", 0.7023, 0.9113, 0.8824], ["O", 0.8709, 0.8622, 0.7719], ["O", 0.6455, 0.3312, 0.9099], ["Sc", 0.5202, 0.9883, 0.7656], ["O", 0.9261, 0.7171, 0.8185], ["Ta", 0.6746, 0.7491, 0.7751], ["Ta", 0.2689, 0.2465, 0.9276], ["O", 0.3144, 0.7905, 0.6963], ["O", 0.1218, 0.2606, 0.9578], ["Ta", 0.0199, 0.8534, 0.7923], ["O", 0.087, 0.1186, 0.9114], ["O", 0.039, 0.5093, 0.9608], ["O", 0.1289, 0.8337, 0.6437], ["O", 0.8271, 0.6364, 0.9624], ["Sc", 0.6875, 0.1846, 0.9334], ["Ta", 0.6574, 0.1596, 0.7031], ["Ta", 0.5166, 0.3466, 0.6655], ["O", 0.999, 0.3245, 0.7583], ["Sc", 0.7521, 0.6657, 0.8461], ["O", 0.8921, 0.5679, 0.9158], ["Ta", 0.1844, 0.7666, 0.7293], ["Ta", 0.4711, 0.5701, 0.8917], ["O", 0.2154, 0.9581, 0.8045], ["O", 0.474, 0.45, 0.8599], ["O", 0.5425, 0.5162, 0.6417], ["O", 0.1082, 0.4902, 0.6915], ["O", 0.7176, 0.2726, 0.8572], ["O", 0.3251, 0.1848, 0.9597]]}, "structure_after_r2scan": {"lattice_angstrom": [[9.567, 5.524, 0.0], [-9.567, 5.524, 0.0], [0.0, 0.0, 46.44]], "sites_fractional": [["Ga", 0.0014, 0.5, 0.603], ["Ga", 0.1662, 0.8339, 0.6047], ["Ga", 0.0049, 0.0031, 0.6056], ["Ga", 0.1658, 0.3327, 0.6037], ["Ga", 0.3353, 0.6657, 0.6039], ["Ga", 0.3361, 0.1704, 0.6037], ["Ga", 0.5056, 0.5015, 0.6031], ["Ga", 0.666, 0.8325, 0.6038], ["Ga", 0.5001, 0.9961, 0.605], ["Ga", 0.6683, 0.3324, 0.6023], ["Ga", 0.8376, 0.6712, 0.6035], ["Ga", 0.8348, 0.1671, 0.6049], ["N", 0.1688, 0.6683, 0.5908], ["N", 0.335, 0.0017, 0.5916], ["N", 0.1687, 0.1681, 0.5903], ["N", 0.3351, 0.4978, 0.5909], ["N", 0.5012, 0.8321, 0.5895], ["N", 0.5017, 0.3337, 0.5892], ["N", 0.6701, 0.669, 0.5896], ["N", 0.8358, 0.9997, 0.5918], ["N", 0.6668, 0.1636, 0.5907], ["N", 0.8351, 0.5025, 0.5905], ["N", 0.0025, 0.8375, 0.5899], ["N", 0.0011, 0.333, 0.5894], ["Ga", 0.1672, 0.6673, 0.5486], ["Ga", 0.3337, 0.0003, 0.5489], ["Ga", 0.1666, 0.1666, 0.5484], ["Ga", 0.3334, 0.4996, 0.5485], ["Ga", 0.5003, 0.8334, 0.5481], ["Ga", 0.4998, 0.3333, 0.5478], ["Ga", 0.6673, 0.6673, 0.5481], ["Ga", 0.834, 1.0, 0.5491], ["Ga", 0.6666, 0.1655, 0.5486], ["Ga", 0.8337, 0.5008, 0.5482], ["Ga", 0.0004, 0.8344, 0.5484], ["Ga", 0.0, 0.3329, 0.548], ["N", 0.0, 0.5, 0.5345], ["N", 0.1667, 0.8333, 0.5345], ["N", 0.0, 0.0, 0.5345], ["N", 0.1667, 0.3333, 0.5345], ["N", 0.3333, 0.6667, 0.5345], ["N", 0.3333, 0.1667, 0.5345], ["N", 0.5, 0.5, 0.5345], ["N", 0.6667, 0.8333, 0.5345], ["N", 0.5, 0.0, 0.5345], ["N", 0.6667, 0.3333, 0.5345], ["N", 0.8333, 0.6667, 0.5345], ["N", 0.8333, 0.1667, 0.5345], ["Ga", 0.0, 0.5, 0.4923], ["Ga", 0.1667, 0.8333, 0.4923], ["Ga", 0.0, 0.0, 0.4923], ["Ga", 0.1667, 0.3333, 0.4923], ["Ga", 0.3333, 0.6667, 0.4923], ["Ga", 0.3333, 0.1667, 0.4923], ["Ga", 0.5, 0.5, 0.4923], ["Ga", 0.6667, 0.8333, 0.4923], ["Ga", 0.5, 0.0, 0.4923], ["Ga", 0.6667, 0.3333, 0.4923], ["Ga", 0.8333, 0.6667, 0.4923], ["Ga", 0.8333, 0.1667, 0.4923], ["N", 0.1667, 0.6667, 0.4785], ["N", 0.3333, 1.0, 0.4785], ["N", 0.1667, 0.1667, 0.4785], ["N", 0.3333, 0.5, 0.4785], ["N", 0.5, 0.8333, 0.4785], ["N", 0.5, 0.3333, 0.4785], ["N", 0.6667, 0.6667, 0.4785], ["N", 0.8333, 1.0, 0.4785], ["N", 0.6667, 0.1667, 0.4785], ["N", 0.8333, 0.5, 0.4785], ["N", 0.0, 0.8333, 0.4785], ["N", 1.0, 0.3333, 0.4785], ["Ga", 0.1667, 0.6667, 0.4364], ["Ga", 0.3333, 1.0, 0.4364], ["Ga", 0.1667, 0.1667, 0.4364], ["Ga", 0.3333, 0.5, 0.4364], ["Ga", 0.5, 0.8333, 0.4364], ["Ga", 0.5, 0.3333, 0.4364], ["Ga", 0.6667, 0.6667, 0.4364], ["Ga", 0.8333, 1.0, 0.4364], ["Ga", 0.6667, 0.1667, 0.4364], ["Ga", 0.8333, 0.5, 0.4364], ["Ga", 0.0, 0.8333, 0.4364], ["Ga", 1.0, 0.3333, 0.4364], ["N", 0.0, 0.5, 0.4226], ["N", 0.1667, 0.8333, 0.4226], ["N", 0.0, 0.0, 0.4226], ["N", 0.1667, 0.3333, 0.4226], ["N", 0.3333, 0.6667, 0.4226], ["N", 0.3333, 0.1667, 0.4226], ["N", 0.5, 0.5, 0.4226], ["N", 0.6667, 0.8333, 0.4226], ["N", 0.5, 0.0, 0.4226], ["N", 0.6667, 0.3333, 0.4226], ["N", 0.8333, 0.6667, 0.4226], ["N", 0.8333, 0.1667, 0.4226], ["Ga", 0.0, 0.5, 0.3805], ["Ga", 0.1667, 0.8333, 0.3805], ["Ga", 0.0, 0.0, 0.3805], ["Ga", 0.1667, 0.3333, 0.3805], ["Ga", 0.3333, 0.6667, 0.3805], ["Ga", 0.3333, 0.1667, 0.3805], ["Ga", 0.5, 0.5, 0.3805], ["Ga", 0.6667, 0.8333, 0.3805], ["Ga", 0.5, 0.0, 0.3805], ["Ga", 0.6667, 0.3333, 0.3805], ["Ga", 0.8333, 0.6667, 0.3805], ["Ga", 0.8333, 0.1667, 0.3805], ["N", 0.1667, 0.6667, 0.3667], ["N", 0.3333, 1.0, 0.3667], ["N", 0.1667, 0.1667, 0.3667], ["N", 0.3333, 0.5, 0.3667], ["N", 0.5, 0.8333, 0.3667], ["N", 0.5, 0.3333, 0.3667], ["N", 0.6667, 0.6667, 0.3667], ["N", 0.8333, 1.0, 0.3667], ["N", 0.6667, 0.1667, 0.3667], ["N", 0.8333, 0.5, 0.3667], ["N", 0.0, 0.8333, 0.3667], ["N", 1.0, 0.3333, 0.3667], ["H", 0.3333, 1.0, 0.3447], ["H", 0.1667, 0.1667, 0.3447], ["H", 0.3333, 0.5, 0.3447], ["H", 0.5, 0.8333, 0.3447], ["H", 0.6667, 0.6667, 0.3447], ["H", 0.6667, 0.1667, 0.3447], ["H", 0.8333, 0.5, 0.3447], ["H", 0.0, 0.8333, 0.3447], ["H", 1.0, 0.3333, 0.3447], ["Ga", 0.0061, 0.5007, 0.0001], ["Ga", 0.1646, 0.8336, 0.9983], ["Ga", 0.9977, 0.0022, 0.0005], ["Ga", 0.1626, 0.3304, 0.9981], ["Ga", 0.3322, 0.6722, 0.9981], ["Ga", 0.3301, 0.1671, 0.0003], ["Ga", 0.496, 0.4956, 0.9999], ["Ga", 0.6645, 0.8337, 0.0007], ["Ga", 0.5002, 0.0016, 0.0013], ["Ga", 0.6644, 0.3308, 0.0034], ["Ga", 0.8298, 0.6624, 0.9997], ["Ga", 0.8318, 0.1646, 0.0022], ["N", 0.1688, 0.6714, 0.014], ["N", 0.3305, 0.9996, 0.0129], ["N", 0.1643, 0.1675, 0.0145], ["N", 0.3304, 0.5019, 0.0113], ["N", 0.4975, 0.8325, 0.0142], ["N", 0.4969, 0.3323, 0.0151], ["N", 0.6632, 0.6645, 0.013], ["N", 0.8295, 0.9968, 0.0149], ["N", 0.6664, 0.1657, 0.0155], ["N", 0.837, 0.4995, 0.0137], ["N", 0.9968, 0.8322, 0.0121], ["N", 0.0006, 0.3327, 0.0141], ["Ga", 0.1676, 0.6679, 0.0556], ["Ga", 0.3325, 0.9998, 0.0554], ["Ga", 0.1664, 0.1673, 0.0559], ["Ga", 0.3324, 0.5004, 0.0548], ["Ga", 0.4992, 0.8327, 0.0559], ["Ga", 0.4988, 0.333, 0.0565], ["Ga", 0.6661, 0.6664, 0.0556], ["Ga", 0.8328, 0.9994, 0.0564], ["Ga", 0.6667, 0.1661, 0.0568], ["Ga", 0.8348, 0.5004, 0.0559], ["Ga", 1.0, 0.8333, 0.0551], ["Ga", 0.0008, 0.3336, 0.0559], ["N", 0.0, 0.5, 0.0697], ["N", 0.1667, 0.8333, 0.0697], ["N", 0.0, 0.0, 0.0697], ["N", 0.1667, 0.3333, 0.0697], ["N", 0.3333, 0.6667, 0.0697], ["N", 0.3333, 0.1667, 0.0697], ["N", 0.5, 0.5, 0.0697], ["N", 0.6667, 0.8333, 0.0697], ["N", 0.5, 0.0, 0.0697], ["N", 0.6667, 0.3333, 0.0697], ["N", 0.8333, 0.6667, 0.0697], ["N", 0.8333, 0.1667, 0.0697], ["Ga", 0.0, 0.5, 0.1118], ["Ga", 0.1667, 0.8333, 0.1118], ["Ga", 0.0, 0.0, 0.1118], ["Ga", 0.1667, 0.3333, 0.1118], ["Ga", 0.3333, 0.6667, 0.1118], ["Ga", 0.3333, 0.1667, 0.1118], ["Ga", 0.5, 0.5, 0.1118], ["Ga", 0.6667, 0.8333, 0.1118], ["Ga", 0.5, 0.0, 0.1118], ["Ga", 0.6667, 0.3333, 0.1118], ["Ga", 0.8333, 0.6667, 0.1118], ["Ga", 0.8333, 0.1667, 0.1118], ["N", 0.1667, 0.6667, 0.1256], ["N", 0.3333, 1.0, 0.1256], ["N", 0.1667, 0.1667, 0.1256], ["N", 0.3333, 0.5, 0.1256], ["N", 0.5, 0.8333, 0.1256], ["N", 0.5, 0.3333, 0.1256], ["N", 0.6667, 0.6667, 0.1256], ["N", 0.8333, 1.0, 0.1256], ["N", 0.6667, 0.1667, 0.1256], ["N", 0.8333, 0.5, 0.1256], ["N", 0.0, 0.8333, 0.1256], ["N", 1.0, 0.3333, 0.1256], ["Ga", 0.1667, 0.6667, 0.1678], ["Ga", 0.3333, 1.0, 0.1678], ["Ga", 0.1667, 0.1667, 0.1678], ["Ga", 0.3333, 0.5, 0.1678], ["Ga", 0.5, 0.8333, 0.1678], ["Ga", 0.5, 0.3333, 0.1678], ["Ga", 0.6667, 0.6667, 0.1678], ["Ga", 0.8333, 1.0, 0.1678], ["Ga", 0.6667, 0.1667, 0.1678], ["Ga", 0.8333, 0.5, 0.1678], ["Ga", 0.0, 0.8333, 0.1678], ["Ga", 1.0, 0.3333, 0.1678], ["N", 0.0, 0.5, 0.1816], ["N", 0.1667, 0.8333, 0.1816], ["N", 0.0, 0.0, 0.1816], ["N", 0.1667, 0.3333, 0.1816], ["N", 0.3333, 0.6667, 0.1816], ["N", 0.3333, 0.1667, 0.1816], ["N", 0.5, 0.5, 0.1816], ["N", 0.6667, 0.8333, 0.1816], ["N", 0.5, 0.0, 0.1816], ["N", 0.6667, 0.3333, 0.1816], ["N", 0.8333, 0.6667, 0.1816], ["N", 0.8333, 0.1667, 0.1816], ["Ga", 0.0, 0.5, 0.2237], ["Ga", 0.1667, 0.8333, 0.2237], ["Ga", 0.0, 0.0, 0.2237], ["Ga", 0.1667, 0.3333, 0.2237], ["Ga", 0.3333, 0.6667, 0.2237], ["Ga", 0.3333, 0.1667, 0.2237], ["Ga", 0.5, 0.5, 0.2237], ["Ga", 0.6667, 0.8333, 0.2237], ["Ga", 0.5, 0.0, 0.2237], ["Ga", 0.6667, 0.3333, 0.2237], ["Ga", 0.8333, 0.6667, 0.2237], ["Ga", 0.8333, 0.1667, 0.2237], ["N", 0.1667, 0.6667, 0.2375], ["N", 0.3333, 1.0, 0.2375], ["N", 0.1667, 0.1667, 0.2375], ["N", 0.3333, 0.5, 0.2375], ["N", 0.5, 0.8333, 0.2375], ["N", 0.5, 0.3333, 0.2375], ["N", 0.6667, 0.6667, 0.2375], ["N", 0.8333, 1.0, 0.2375], ["N", 0.6667, 0.1667, 0.2375], ["N", 0.8333, 0.5, 0.2375], ["N", 0.0, 0.8333, 0.2375], ["N", 1.0, 0.3333, 0.2375], ["H", 0.3333, 1.0, 0.2594], ["H", 0.1667, 0.1667, 0.2594], ["H", 0.3333, 0.5, 0.2594], ["H", 0.5, 0.8333, 0.2594], ["H", 0.6667, 0.6667, 0.2594], ["H", 0.6667, 0.1667, 0.2594], ["H", 0.8333, 0.5, 0.2594], ["H", 0.0, 0.8333, 0.2594], ["H", 1.0, 0.3333, 0.2594], ["O", 0.4869, 0.4554, 0.9599], ["O", 0.6448, 0.3215, 0.6414], ["O", 0.6425, 0.8356, 0.961], ["O", 0.842, 0.9967, 0.9135], ["O", 0.2935, 0.4266, 0.7361], ["O", 0.189, 0.5977, 0.7436], ["O", 0.3451, 0.719, 0.9571], ["Ta", 0.2376, 0.6535, 0.856], ["Sc", 0.0482, 0.3887, 0.8016], ["O", 0.646, 0.8071, 0.644], ["Ta", 0.0614, 0.0456, 0.8507], ["O", 0.3222, 0.8483, 0.8461], ["Ta", 0.3515, 0.0249, 0.8315], ["O", 0.9806, 0.0286, 0.9623], ["O", 0.9181, 0.8687, 0.8673], ["O", 0.9145, 0.0879, 0.8596], ["O", 0.6325, 0.5075, 0.6905], ["O", 0.3456, 0.2121, 0.6437], ["O", 0.5411, 0.2145, 0.6937], ["O", 0.0417, 0.0243, 0.6455], ["O", 0.0799, 0.767, 0.7576], ["Ta", 0.6863, 0.6849, 0.6677], ["O", 0.6129, 0.9708, 0.6934], ["Ta", 0.3326, 0.3541, 0.8314], ["O", 0.3575, 0.4733, 0.9122], ["O", 0.915, 0.2902, 0.9153], ["O", 0.1554, 0.584, 0.8207], ["O", 0.6679, 0.7287, 0.8626], ["Ta", 0.4654, 0.8092, 0.668], ["O", 0.0789, 0.246, 0.6969], ["Ta", 0.1231, 0.4071, 0.7287], ["O", 0.557, 0.7699, 0.9041], ["O", 0.3632, 0.2184, 0.8176], ["O", 0.8366, 0.1691, 0.9627], ["O", 0.041, 0.0126, 0.8124], ["O", 0.842, 0.8083, 0.6894], ["O", 0.6535, 0.1317, 0.7451], ["Ta", 0.6484, 0.4663, 0.9407], ["O", 0.8424, 0.2741, 0.696], ["Ta", 0.9901, 0.3378, 0.6653], ["Ta", 0.6851, 0.1405, 0.8372], ["O", 0.1423, 0.3141, 0.6443], ["O", 0.4856, 0.9538, 0.6434], ["O", 0.1908, 0.2488, 0.8564], ["O", 0.5295, 0.0528, 0.8082], ["O", 0.6553, 0.9705, 0.8524], ["O", 0.7938, 0.5037, 0.8653], ["O", 0.8433, 0.2426, 0.8152], ["O", 0.3514, 0.6645, 0.6428], ["O", 0.8474, 0.7065, 0.6431], ["O", 0.3643, 0.5863, 0.8565], ["Ta", 0.8991, 0.4239, 0.891], ["O", 0.6066, 0.019, 0.913], ["O", 0.2163, 0.015, 0.8584], ["O", 0.2298, 0.3895, 0.8047], ["Ta", 0.976, 0.1531, 0.9366], ["O", 0.0632, 0.4943, 0.8702], ["Sc", 0.4747, 0.5126, 0.7162], ["Ta", 0.1468, 0.6696, 0.9365], ["O", 0.5215, 0.1681, 0.8522], ["O", 0.3574, 0.9023, 0.7455], ["O", 0.2541, 0.7063, 0.901], ["O", 0.5278, 0.0111, 0.9622], ["O", 0.4528, 0.2891, 0.9123], ["O", 0.6451, 0.3138, 0.9642], ["O", 0.0706, 0.761, 0.6998], ["Ta", 0.0259, 0.8521, 0.6713], ["O", 0.1538, 0.814, 0.9582], ["O", 0.6034, 0.8447, 0.7768], ["O", 0.6361, 0.5557, 0.9062], ["O", 0.6037, 0.5995, 0.7487], ["O", 0.5293, 0.6806, 0.6903], ["Ta", 0.5228, 0.8606, 0.9379], ["O", 0.6774, 0.6452, 0.8096], ["O", 0.1504, 0.0284, 0.6915], ["O", 0.9955, 0.4743, 0.6419], ["Sc", 0.5951, 0.3434, 0.8775], ["O", 0.8528, 0.183, 0.6439], ["Ta", 0.1826, 0.1904, 0.672], ["O", 0.3588, 0.3283, 0.6894], ["Ta", 0.7664, 0.9212, 0.877], ["O", 0.8828, 0.8469, 0.7695], ["O", 0.7148, 0.3647, 0.9144], ["Sc", 0.5268, 0.9707, 0.7689], ["O", 0.965, 0.7235, 0.817], ["Ta", 0.6893, 0.7366, 0.7759], ["Ta", 0.3052, 0.2905, 0.9327], ["O", 0.3264, 0.7796, 0.6945], ["O", 0.1532, 0.3116, 0.958], ["Ta", 0.0434, 0.8507, 0.7883], ["O", 0.1351, 0.1763, 0.9127], ["O", 0.0679, 0.52, 0.9625], ["O", 0.1369, 0.8341, 0.6433], ["O", 0.7859, 0.6115, 0.9612], ["Sc", 0.694, 0.1879, 0.9376], ["Ta", 0.6602, 0.1457, 0.7058], ["Ta", 0.5243, 0.3382, 0.6664], ["O", 0.0083, 0.335, 0.7608], ["Sc", 0.8006, 0.6661, 0.8449], ["O", 0.9773, 0.5901, 0.915], ["Ta", 0.2046, 0.7575, 0.7272], ["Ta", 0.4983, 0.5898, 0.8867], ["O", 0.2417, 0.9563, 0.7981], ["O", 0.4972, 0.4467, 0.8577], ["O", 0.5493, 0.5094, 0.642], ["O", 0.0957, 0.4848, 0.6944], ["O", 0.7589, 0.2601, 0.8693], ["O", 0.3064, 0.1741, 0.9617]]}, "definitions": "The barrier for holes is the channel's valence edge less the insulator's, and that for electrons is the insulator's conduction edge less the channel's. By our own rule, the glass's valence edge passes over one filled level for every 20 anions, which in oxides usually puts it 0.2 to 0.7 eV under the highest, and with nitrogen can put it further. Its conduction edge passes over up to as many empty levels that are spread over fewer than ten atoms.", "run_times": ["r²SCAN and HSE06 on the channel's crystal (4 atoms): 11 s on 16 vCPUs (Intel Xeon).", "melt, quench and vibrations of the glass with PET-MAD, 6 runs (99 atoms): 1,970 to 3,091 s each on 4 vCPUs (AMD EPYC).", "r²SCAN relaxation of the glass in the DFT code, 6 runs (99 atoms): 125 to 1,124 s each on 16 vCPUs (AMD EPYC, Intel Xeon).", "levels of the glass in the DFT code, once with HSE06 and twice with dielectric-dependent PBE0, 6 runs (99 atoms): 198 to 1,037 s each on 16 vCPUs (AMD EPYC, Intel Xeon).", "melt and quench of the insulator on the channel with PET-MAD, 10 runs (276 atoms): 581 to 1,950 s each on 16 vCPUs (AMD EPYC, Intel Xeon).", "r²SCAN relaxation of the stack in the DFT code, 10 runs (366 atoms): 359 to 1,039 s each on 16 vCPUs (AMD EPYC, Intel Xeon)."]}